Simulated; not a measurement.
{"property": "XPS core-level shifts at a defect", "host": "bixbyite In₂O₃", "formula": "In2O3", "space_group": "Ia-3", "defect": "Sn on a site of In next to Zn on a site of In", "symbol": "Sn_In–Zn_In(0)", "charge": 0, "series": ["Core-level shifts of Zn in bixbyite In₂O₃", "Core-level shifts of Sn in bixbyite In₂O₃", "Core-level shifts of the host's atoms around a guest on a site of In next to Zn on a site of In in bixbyite In₂O₃"], "method": "Every value is calculated by DFT, and not measured, in the plane-wave PAW program VASP 6.6.1. The cell has 160 sites, on a lattice from r²SCAN in our DFT code, with one mean-value k-point, a cutoff of 410 eV, a finer grid for the density than usual and the PAW files In_d, O, Sn_d and Zn. The start is the lowest state of this charge in an earlier search of many sites, shapes and spins, in r²SCAN and HSE06. Its relaxation is in the meta-GGA r²SCAN, as a closed shell. That state's bonds, charges and core levels are used to choose at most three atoms, within 5.5 Å of the defect. On that structure, r²SCAN, the screened hybrid HSE06 and the GGA PBEsol give each one's binding energy as the difference of two total energies (ΔSCF), without and with a whole core hole. Its electron leaves the cell, the valence electrons relax, and the atoms and the other core electrons are held. The hole has no spin, and there is no spin–orbit coupling. Such an energy holds a constant of the PAW file, so only its shift is given, from a reference in the same supercell. Our own code aligns each cell with the perfect one by its far atoms' core levels, and takes out the potential of a charged defect's images, as Kumagai and Oba's point charges (Phys. Rev. B 89, 195205) in the crystal's calculated static permittivity. Bader charges are from critic2, with the smooth valence density summed in the whole density's basins, so they can differ from all-electron ones. The warm-ups start from neutral atoms' density, which in a charged cell draws a harmless warning from VASP's mixer (BRMIX).", "definitions": "A positive shift is to a higher binding energy. It's that between two peaks of one sample, with one Fermi level, in the limit of few defects. A defect that moves the Fermi level also moves all the peaks together, which isn't counted. A charged defect's own potential is counted, with no screening by free carriers or by a nearby defect of the other sign. The initial-state part is from the Kohn–Sham core level in the ground state, and the screening part is the rest, which is negative where the electrons screen the hole better than at the reference. The final state is the one that an SCF with a closed shell reached, and there are no satellites, widths or intensities. Few atoms lie beside a dilute defect, so a shift doesn't show that its peak could be seen. A small v is a vacancy.", "lab_check": "This method missed its lab check, whose mark was a mean miss of 25%. On 36 shifts of a host's atom with one or two known bonds changed, r²SCAN's mean miss was 0.63 eV, or 56% of the measured shifts' mean size (59% in HSE06 and 52% in PBEsol). Of the 34 that were measured at 0.3 eV or more, it gave 33 the right sign and 1 almost no shift, but it gave the smaller shift of Si–H in silicon the wrong sign. All are lines of O, C, Si, Ge or As, so no metal's line was checked, and none was measured at a lone defect in a bulk crystal. They are of the same bond at a surface, at an interface or in a film, where its strain, screening and charge differ. Our shift was too large in 13 of the 14 where our defect was charged (mostly O–H), and too small in 15 of the 22 where it was neutral. On 6 shifts between two forms of a guest, mostly in heavily doped or implanted samples, r²SCAN's mean miss was 2.55 eV (89%), with every sign right. Most of that miss is from two shifts in SiO₂ between forms of opposite charge, which it made about 2.5 times too large.", "known_error": "In our tests in r²SCAN, a cell about twice as large moved 35 shifts at 16 charged defects by a mean 0.02 eV (1.5% of their mean size) and at most 0.08, and 12 shifts at 6 neutral ones by a mean 0.04 eV (6%) and at most 0.15, at a deep defect in silicon. A cutoff of 600 eV with harder PAW files for the light elements moved 20 shifts by a mean 0.01 eV (0.7%). Like atoms' core levels in the perfect cells differ by up to 0.04 eV, and mostly by under 0.01, so a shift of under 0.1 eV means little. Searching 61 defects again, with three times the random moves, found a lower state at 7 of their 183 stable charges (4%).", "lines": [{"line": "Zn 2p", "atom": "Zn1", "which": "the defect's own Zn", "neighbours_in_r²SCAN": "6 O at 2.05 to 2.41 Å", "Bader_charge_in_r²SCAN_e": 1.36, "against": "the line of Zn_In(-1) in the same crystal", "shift_eV": {"r²SCAN": 0.51, "HSE06": 0.53, "PBEsol": 0.49}, "agreement_between_methods": "The three methods agree on the sign. They span 0.04 eV, or 8% of their mean size.", "parts_in_r²SCAN_eV": {"initial_state": 0.54, "screening": -0.03}, "alignment_and_images_included_in_r²SCAN_eV": 0.3, "reference_sites_in_r²SCAN": [{"neighbours": "6 O at 2.16 to 2.17 Å", "Bader_charge_e": 1.36}]}, {"line": "Sn 3d", "atom": "Sn2", "which": "the defect's own Sn", "neighbours_in_r²SCAN": "6 O at 2.05 to 2.11 Å", "Bader_charge_in_r²SCAN_e": 2.5, "against": "the line of Sn_In(+1) in the same crystal", "shift_eV": {"r²SCAN": -0.5, "HSE06": -0.51, "PBEsol": -0.47}, "agreement_between_methods": "The three methods agree on the sign. They span 0.04 eV, or 8% of their mean size.", "parts_in_r²SCAN_eV": {"initial_state": -0.49, "screening": -0.01}, "alignment_and_images_included_in_r²SCAN_eV": -0.39, "reference_sites_in_r²SCAN": [{"neighbours": "6 O at 2.09 Å", "Bader_charge_e": 2.5}]}, {"line": "O 1s", "atom": "O3", "which": "the O whose bonds the defect changes most, or one of several such, which is on or near a site of its own, 2.1 Å from the nearest part of the defect", "neighbours_in_r²SCAN": "1 Sn at 2.05 Å, 2 In at 2.13 to 2.21 Å and 1 Zn at 2.41 Å", "Bader_charge_in_r²SCAN_e": -1.29, "against": "the line of O in the perfect crystal", "shift_eV": {"r²SCAN": -0.05, "HSE06": -0.07, "PBEsol": -0.06}, "agreement_between_methods": "The three methods agree that it's within 0.1 eV of zero. They span 0.02 eV.", "parts_in_r²SCAN_eV": {"initial_state": -0.09, "screening": 0.04}, "alignment_and_images_included_in_r²SCAN_eV": -0.09, "reference_sites_in_r²SCAN": [{"neighbours": "4 In at 2.13 to 2.23 Å", "Bader_charge_e": -1.29}]}], "structure_in_r²SCAN": {"shape": "One Zn lies on a 6-fold site of In, with 6 O at 2.05 to 2.41 Å. One Sn lies on a 6-fold site of In, with 6 O at 2.05 to 2.11 Å. Those two atoms are 3.43 Å apart. The site of In that holds Zn is of kind 2 of 2, which has 6 O at 2.13 to 2.23 Å in the perfect crystal. The site of In that holds Sn is of kind 1 of 2, which has 6 O at 2.18 Å in the perfect crystal.", "largest_force_eV_per_Å": 0.03, "triplet_above_the_closed_shell_at_this_structure_and_k_point_eV": 2.19, "nearest_and_most_shifted_atoms": {"columns": "atom, x, y and z (Å from the defect's middle), Bader charge (e), and initial-state shift (eV; In 3d, O 1s, Sn 3d and Zn 2p) from its own site in the perfect crystal, or for one of the defect's own atoms from its reference", "rows": ["Zn1 1.119 0.018 1.299 +1.36 +0.54", "Sn2 -1.119 -0.018 -1.298 +2.50 -0.49", "O3 0.203 -1.345 -0.464 -1.29 -0.09", "O4 2.598 -0.967 2.323 -1.28 -0.34", "O5 2.540 0.936 0.137 -1.28 -0.21", "O6 -0.261 1.363 -0.036 -1.29 -0.04", "O7 -2.464 -0.903 0.043 -1.30 +0.27", "O8 0.159 0.875 -2.706 -1.30 +0.27", "O9 -2.040 -1.377 -2.631 -1.30 +0.30", "O10 -2.508 1.287 -2.215 -1.30 +0.31", "O11 0.293 1.334 2.743 -1.28 -0.25", "O12 -0.142 -1.406 2.367 -1.28 -0.25", "In13 1.396 -2.182 3.714 +1.93 -0.15", "In14 -1.113 -0.011 3.716 +1.94 -0.11", "In15 1.388 2.149 -1.266 +1.93 +0.00", "In16 -1.108 -2.524 0.876 +1.93 +0.00"]}, "references": {"Sn_In(+1)": "One Sn lies on a 6-fold site of In, with 6 O at 2.09 Å. The site of In that holds Sn is of kind 1 of 2, which has 6 O at 2.18 Å in the perfect crystal.", "Zn_In(-1)": "One Zn lies on a 6-fold site of In, with 6 O at 2.16 to 2.17 Å. The site of In that holds Zn is of kind 1 of 2, which has 6 O at 2.18 Å in the perfect crystal."}, "primitive_cell_Å": ["5.0785 5.0785 5.0785", "5.0785 -5.0785 -5.0785", "-5.0785 5.0785 -5.0785"], "supercell_matrix": [[-1, 1, 0], [-1, -1, -2], [-1, -2, -1]], "nearest_image_Å": 14.4}, "run_times": ["r²SCAN relaxation in VASP, with core levels and a triplet's single point, 3 runs (160 atoms): 1,009 to 1,272 s each on 16 vCPUs (AMD EPYC, Intel Xeon).", "r²SCAN relaxation of the perfect cell in VASP, with core levels (160 atoms): 517 s on 16 vCPUs (AMD EPYC).", "r²SCAN single point in VASP, and its Bader charges in critic2, 4 runs (160 atoms): 517 to 1,095 s each on 16 vCPUs (AMD EPYC, Intel Xeon).", "r²SCAN single points without a core hole and with each, in VASP, from a semilocal warm-up, 4 runs (160 atoms): 1,301 to 1,801 s each on 16 vCPUs (AMD EPYC, Intel Xeon).", "HSE06 single point without a core hole, in VASP, from a semilocal warm-up, 4 runs (160 atoms): 1,768 to 2,086 s each on 16 vCPUs (AMD EPYC).", "HSE06 single point with a core hole, in VASP, from a semilocal warm-up, 6 runs (160 atoms): 1,766 to 2,741 s each on 16 vCPUs (AMD EPYC, Intel Xeon).", "PBEsol single points without a core hole and with each, in VASP, from a semilocal warm-up, 4 runs (160 atoms): 456 to 830 s each on 16 vCPUs (AMD EPYC).", "PBEsol single point without a core hole, in VASP, from a semilocal warm-up (160 atoms): 293 s on 16 vCPUs (Intel Xeon)."]}